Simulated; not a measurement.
{"formula": "BaPd4In4", "space_group": "I4/m", "property": "optical response and colour of a metal", "method": {"name": "r²SCAN", "program": "dft", "known_error": "In our tests on 21 metals, its reflectance near 633 nm missed the measured one by 4 percentage points in the median, but by 19 to 28 in copper, TiN and AuAl₂, and in an earlier test by 38 in VN."}, "notes": ["The spectrum is that of independent particles, without local fields or spin–orbit coupling. The free electrons' damping isn't calculated, but taken as 0.1 eV. The transitions between bands are smeared by 0.1 eV, and their lifetimes, which would smooth peaks and dips, are left out.", "A reflectance is a flat surface's at normal incidence, and the colour is that of its mirror reflection in daylight. They and ε are means over polarisations. The film is free-standing and has that mean ε, and the sunlight is AM1.5G. The sphere is far smaller than the wavelength, and a value for a range is a mean over photon energy. The dip is the lowest clear local minimum from 390 to 750 nm, and its place is only rough.", "The lowest plasmon is taken as the first energy at which ε₁ rises through zero with an ε₂ under 2, or under 5 if that zero is sharp. The strongest peak of energy loss can lie far higher. Over 8 eV ε₁ often grazes zero, so the plasmon can be many eV wide, and another zero could have counted. Its energy hasn't been tested against measurement."], "values": {"unscreened_plasma_energy_of_free_electrons_eV": 4.61, "least_unscreened_plasma_energy_over_polarisations_eV": 3.8, "polarisation_of_plasmon_and_onset": "along c", "lowest_plasmon_eV": 9.67, "interband_onset_eV": null, "reflectance_percent": {"450 nm": 48, "550 nm": 42, "633 nm": 56, "650 nm": 58}, "permittivity_at_633_nm": {"ε1": -5.3, "ε2": 8.8}, "dip_in_reflectance": {"wavelength_nm": 510, "reflectance_percent": 40}, "interband_ε2": {"0.5 eV": 67, "0.75 eV": 44, "1 eV": 22, "1.25 eV": 12, "1.5 eV": 11, "2 eV": 7.9, "3 eV": 12, "5 eV": 3.8}, "plasmonic_quality_−ε1/ε2_at_633_nm": 0.61, "colour_CIELAB": {"L*": 73, "a*": 11, "b*": -2, "C*": 11}, "sunlight_absorbed_by_an_opaque_piece_percent": 39, "daylight_through_a_10_nm_film_percent": 47, "width_of_hyperbolic_range_eV": 0.0, "absorption_of_a_small_sphere_in_water_um2_per_um3": {"400 to 700 nm": 24, "700 to 1350 nm": 7.4}, "mean_interband_ε2_from_800_to_2500_nm": 28}, "structure": {"cell": {"a": 9.294, "c": 5.016}, "sites": [["Ba", "2a", 0, 0, 0], ["Pd", "8h", 0.1823, 0.3165, 0], ["In", "8h", 0.1235, 0.6067, 0]], "relaxed_in": "r²SCAN", "starting_structure": "a calculated one from the Alexandria database"}, "ground_state": {"method": "r²SCAN", "program": "dft", "energy_above_hull_meV_per_atom": 101, "magnetic_order": "none"}, "notes_on_the_results": {"notes": ["The free electrons' plasma energy is 4.61 eV (3.8 across c and 5.9 along c). The plasmon is given for light polarised along c, where the crystal conducts best. That polarisation's ε₁ first rises through zero at 4.00 eV, but with an ε₂ of 5.6 that is too damped to count as a plasmon. The lowest zero that is sharp, or has little loss, is the plasmon at 9.67 eV.", "Up to 8 eV, the mean ε₂ of the transitions between bands has local peaks of 12 at 2.8 eV and 4.2 at 6.1 eV. For light polarised along c, the ε₂ of the transitions between bands is already over 1 at 0.3 eV, the lowest energy that is looked at, so no onset is given. A clear window, in which it stays under 1 just above the plasmon, is looked for only where the plasmon lies under 5 eV.", "At 633 nm, by axis, ε is −2.7 + 9.4i across c and −10 + 7.5i along c. Depending on the polarisation, it reflects 48% across c and 73% along c, a contrast of 24 points by the unrounded values.", "Between 0.5 and 5 eV, a small sphere of it in water absorbs with its most prominent peak at 2.12 eV, where its cross-section for each volume is 25 μm² per μm³ and ε is −7.4 + 6.5i for the polarisation that absorbs most. By 5 eV that cross-section has risen further, to 104. The sphere's plasmon needs ε₁ near −3.5 and a small ε₂.", "From 2.11 eV to 2.90 eV, ε₁ is negative for one polarisation and positive for another, and that is the widest of several such stretches. But to count as hyperbolic it has to be larger in size than ε₂ in both, and no such range is 0.05 eV wide. Within that stretch it comes nearest at 2.42 eV, where ε is 4.6 + 9.7i across c and −3.3 + 6.7i along c.", "The remaining notes are on the crystal's structure and ground state.", "The crystal's relaxation began in space group P4_2/n with 18 atoms in the primitive cell, and ended within 0.03 Å of the higher symmetry of space group I4/m."]}, "run_times": {"this_property": ["r²SCAN single point with independent-particle optics (9 atoms, 320 k-points, 80-point k-mesh for the optics, 154 bands, k·p interpolation between the k-points): 2.0 min on 4 vCPUs (Intel Xeon)."]}}